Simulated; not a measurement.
{"formula": "Rb4Y3InO8", "space_group": "R-3m", "property": "band gap", "method": {"name": "HSE06, without phonons or spin–orbit coupling, but for the values that name the coupling", "program": "dft", "known_error": "In our tests on crystals other than halides to which it gave 4 to 6 eV, HSE06 missed 14 measured band gaps by 0.4 eV on average, nearly always too narrow, and 28 edges of absorption by as much, either way."}, "notes": ["Whether the gap is direct is left open, since the calculated cell is nearly 4 copies of a smaller one, whose bands it folds together."], "values": {"band_gap_eV": 4.3, "gap_type": null, "least_direct_gap_eV": null, "band_gap_with_spin_orbit_eV": 4.3}, "structure": {"cell": {"a": 6.893, "c": 19.489}, "sites": [["Rb", "3a", 0, 0, 0], ["Rb", "9e", 0.5, 0, 0], ["Y", "9d", 0.5, 0, 0.5], ["In", "3b", 0, 0, 0.5], ["O", "6c", 0, 0, 0.225], ["O", "18h", 0.1644, 0.8356, 0.5591]], "relaxed_in": "r²SCAN", "starting_structure": "a calculated one from the Alexandria database"}, "ground_state": {"method": "r²SCAN", "program": "dft", "energy_above_hull_meV_per_atom": 23, "band_gap_eV": 3.47, "magnetic_order": "none"}, "notes_on_the_results": {"notes": ["Spin–orbit coupling doesn't change the gap in r²SCAN on this structure, and so is taken not to change HSE06's."]}, "run_times": {"this_property": ["HSE06 single point with band energies (16 atoms, 25 k-points, bands at 3 k-points): 17 s on 16 vCPUs (Intel Xeon).", "r²SCAN+SOC single point with band energies (16 atoms, 50 k-points, with a search for the band edges over many further k-points): 10 s on 16 vCPUs (Intel Xeon).", "Together these used 7.2 vCPU-minutes.", "Of these, the runs added for a study of the band edges with spin–orbit coupling (methods run: r²SCAN+SOC) used 2.7 vCPU-minutes.", "A calculation may also rest on runs that weren't added for it."]}}